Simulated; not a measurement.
{"formula": "K5PaO5", "space_group": "C2/m", "property": "orbital make-up of the electronic states", "method": {"name": "r²SCAN, with Löwdin's projections of the states", "program": "our DFT code", "known_error": "In our tests on 61 crystals, our DFT code and VASP agreed within 0.05 eV on a centre and 1 point on a share nine times in ten, but another choice of orbitals often changes a share by 10 to 60% of itself, and typically moves a centre by 0.1 eV, or by 0.3 for an early metal's d and 0.7 for a metal's p."}, "notes": ["Our DFT code projects the states on free atoms' orbitals, made orthogonal by Löwdin's method, and our own script averages over energy, so counts and shares are approximate.", "A shell's centre is the mean energy of the middle 80% of its filled states, over all its element's atoms, and its marks are the means around their 10% and 90% points. Its count includes its share of the bonds, so a formally empty shell has one too.", "What a shell has below the lowest energy that is counted, as in the 2s bands of N, O and F, is left out, so its count can be short.", "Energies are from the valence-band top, and states are counted down to −12 eV, or −17 for K 3p. A shell may have gaps between its marks, so its centre is a mean and needn't be a level. Weight in a distant band can pull a mark far out, and the centre too.", "In reality the 5f states of Pa are much changed by spin–orbit coupling and by correlation, which are left out, so their figures are only a rough guide.", "The shares of the highest filled and the lowest empty state are means over any states that are degenerate with them. Those within 0.3 eV can differ, since a flatter band nearby can outweigh that state.", "The d shell of Pa is wide enough to take in part of the neighbours' states, so its weight in the filled states can be too high.", "The remaining notes are on the crystal's structure and ground state.", "Few compounds of Pa have been made, so a missing competing phase is likelier than usual.", "Where empty 5f levels set the gap, that in r²SCAN can be far narrower than a hybrid functional's, and we haven't tested it against measurement.", "With spin–orbit coupling a gap in r²SCAN is usually too narrow, so it needn't be nearer the real one than the gap without."], "caution": "Some of these results are doubtful; see the notes after them.", "structure": {"cell": {"a": 12.386, "b": 4.984, "c": 7.322, "beta": 109.4}, "sites": [["K", "2a", 0, 0, 0], ["K", "4i", 0.3022, 0, 0.1842], ["K", "4i", 0.3232, 0, 0.6537], ["Pa", "2c", 0, 0, 0.5], ["O", "2d", 0, 0.5, 0.5], ["O", "4i", 0.1265, 0, 0.361], ["O", "4i", 0.133, 0, 0.7802]], "relaxed_in": "r²SCAN", "starting_structure": "a calculated one from the Alexandria database"}, "values": {"filled_shells": {"K 3p": {"electrons_per_atom": 6.0, "centre_eV": -12.73, "lower_mark_eV": -13.3, "upper_mark_eV": -12.3}, "Pa 6d": {"electrons_per_atom": 1.7, "centre_eV": -1.94, "lower_mark_eV": -2.4, "upper_mark_eV": -1.3}, "Pa 5f": {"electrons_per_atom": 1.5, "centre_eV": -0.94, "lower_mark_eV": -1.5, "upper_mark_eV": -0.2}, "O 2p": {"electrons_per_atom": 5.0, "centre_eV": -1.1, "lower_mark_eV": -2.2, "upper_mark_eV": -0.2}}, "shares_within_0.3_eV_of_the_valence_band_top_percent": {"O 2p": 86, "Pa 5f": 5, "Pa 6d": 1, "the rest": 8}, "shares_within_0.3_eV_of_the_conduction_band_bottom_percent": {"O 2p": 4, "Pa 5f": 1, "the rest": 94}, "shares_of_the_highest_filled_state_percent": {"O 2p": 88, "Pa 5f": 3, "the rest": 10}, "shares_of_the_lowest_empty_state_percent": {"O 2p": 3, "the rest": 97}}, "ground_state": {"method": "r²SCAN", "program": "our DFT code", "energy_above_hull_meV_per_atom": 0, "magnetic_order": "none"}, "notes_on_the_results": {"notes": ["The highest energy at which K 3p holds most of the states is −12.03 eV, and the next band begins 9.55 eV above that.", "The rest of the states lies in shells that aren't named, such as most elements' outer s, or in no orbital, as between the atoms. At the conduction-band bottom it is so large that the named shells are a poor description. Most metals' empty p shells aren't projected on, so their neighbours' counts and shares take in part of that weight."]}, "run_times": {"this_property": ["Our DFT code, r²SCAN single point with density of states (11 atoms, 144 k-points, 1,152-point k-mesh for the density of states): 17 s on 16 vCPUs (AMD EPYC)."]}}